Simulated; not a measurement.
{"property": "binding energies and charge levels of a defect pair", "host": "wurtzite GaN", "formula": "GaN", "space_group": "P6_3mc", "defect": "Zn on a site of Ga next to an interstitial F", "symbol": "Zn_Ga–F_i", "method": "The defects' values and the gaps are calculated by DFT, and not measured. The main ones are the hybrid HSE06's, with r²SCAN's beside them where those were obtained. The program is the DFT code, a plane-wave PAW code, at 420 eV, with one mean-value k-point in each supercell. In every functional the cell is held at r²SCAN's lattice, and the host's sites and the distances between them are r²SCAN's. At each charge r²SCAN relaxed many starts in the small cell (sites, bonds made or broken, spins and random moves), and the best of those in the main cell. HSE06 then relaxed the best few at the charges that might be stable, with further starts where a carrier might settle on one atom. Charged cells have Kumagai and Oba's correction (Phys. Rev. B 89, 195205), by our own code, with the static permittivity. Band edges are the perfect crystal's in the same functional, a hybrid's from a coarse mesh plus r²SCAN's change to a fine one, and they aren't shifted to the measured gap. As a check of the size, r²SCAN's lowest structures were relaxed again in the large cell. There is no spin–orbit coupling, dispersion term or vibrational energy. Each run's spin is collinear and fixed. Open shells with no net spin were tried only on dangling bonds in a covalent crystal, or where some moments had turned over by themselves. Holes on separate anions were mostly tried only with parallel spins, so their net spin is undecided.", "known_error": "Against 60 measured levels of pairs, most of them in Si and none a deep one in an oxide, this method's HSE06 missed by 0.09 eV on average and by at most 0.42, so close levels or spins may be in the wrong order, and 14 of the 60 came out metastable or at or beyond a band's edge. Against 18 measured binding energies HSE06 missed by 0.21 eV on average and by at most 0.74, nearly always binding too strongly. Other functionals' values weren't checked against measurements. Levels in wide-gap oxides and nitrides are probably less sure, since they move with the share of exact exchange. The large cell moved about 95% of r²SCAN's levels and bindings by 0.09 eV or less, though it tends to move a layered host's further. Searching 61 defects again, with three times the random moves, found a lower state in HSE06 for 5 of them, by 0.2 to 0.5 eV, and at 7 of 183 stable charges.", "definitions": "The two parts are nearest neighbours of their kinds of site, and an interstitial lies beside its partner or on an atom beside it. A binding energy is the separate parts' energy less the pair's, so it's positive where they attract. At a fixed charge the parts share it in the cheapest way that their counted states allow, which may leave a hole (h⁺) or an electron (e⁻) to the crystal. At a given Fermi level each has its own stable charge, and electrons come and go at that level. A neutral defect is the lowest of its neutral state and its charged ones with their carriers given to the crystal, at the band's edge or self-trapped. Each charge has the lowest sites, shape and spin that were found for it, so a level may join states on unlike sites. Levels are thermodynamic. Stable charges, structures and unlabelled values are HSE06's. A level at or just beyond an edge is of a localised state, and may lie inside the real gap, above all where HSE06's is too narrow. Another functional's values are for the same charges, from its own valence band, and may lie outside its own gap. They're left out where no such state was obtained in it, or its lowest isn't counted. A state isn't counted if a carrier has over 30% of its weight spread on the far half of the atoms, so shallow, hydrogen-like levels are missing, and such a donor or acceptor shows as charged across the gap. Nor is one in which the host breaks down at an extreme charge, by joining its anions with more holes than the parts bring or by further atoms leaving their sites, though most that have a milder charge's shape do count, as do most pairs with v_O at +2. Such states weren't searched in full. A state's energy is its cell's less the perfect cell's, with its electrons exchanged at the valence band's top and no reservoir for its atoms. Its nearest atoms are in Å from its middle. An atom's moment is the spin in its share of the cell, which can be a neighbour's dangling bond's. A small v is a vacancy.", "notes_with_values_in_HSE06_unless_they_name_another_method": ["Some of these results are doubtful; see the notes after them."], "band_gap_eV": {"HSE06": 3.2, "r2SCAN": 2.35}, "binding_energies": {"at_fixed_charge": [{"reaction": "Zn_Ga(0) + F_i(+1) → Zn_Ga–F_i(+1)", "binding_eV": {"HSE06": 0.62}}, {"reaction": "Zn_Ga(-1) + F_i(+1) → Zn_Ga–F_i(0)", "binding_eV": {"HSE06": 0.93, "r2SCAN": 0.98, "r2SCAN_in_the_large_cell": 0.99}}, {"reaction": "Zn_Ga(-1) + F_i(0) → Zn_Ga–F_i(-1)", "binding_eV": {"HSE06": 0.4, "r2SCAN": 0.42, "r2SCAN_in_the_large_cell": 0.42}}, {"reaction": "Zn_Ga(-1) + F_i(-1) → Zn_Ga–F_i(-2)", "binding_eV": {"HSE06": -0.37, "r2SCAN": -0.37, "r2SCAN_in_the_large_cell": -0.36}}], "by_fermi_level_in_HSE06": [{"fermi_level": "the valence band's top", "reaction": "Zn_Ga(0) + F_i(+1) → Zn_Ga–F_i(+1)", "binding_eV": {"HSE06": 0.62}}, {"fermi_level": "mid-gap", "reaction": "Zn_Ga(-1) + F_i(-1) → Zn_Ga–F_i(-2)", "binding_eV": {"HSE06": -0.37}}, {"fermi_level": "the conduction band's bottom", "reaction": "Zn_Ga(-1) + F_i(-1) → Zn_Ga–F_i(-2)", "binding_eV": {"HSE06": -0.37}}], "between_neutral_defects_in_HSE06": {"binding_eV": {"HSE06": 1.37}, "with_their_carriers_in_the_crystal": []}}, "stable_charges_in_HSE06": [1, 0, -1, -2], "charge_transition_levels": [{"transition": "(+1/0)", "above_valence_band_eV": {"HSE06": 0.03}, "below_conduction_band_in_HSE06_eV": 3.17}, {"transition": "(0/-1)", "above_valence_band_eV": {"HSE06": 1.31, "r2SCAN": 0.6, "r2SCAN_in_the_large_cell": 0.62}, "below_conduction_band_in_HSE06_eV": 1.89}, {"transition": "(-1/-2)", "above_valence_band_eV": {"HSE06": 1.45, "r2SCAN": 0.94, "r2SCAN_in_the_large_cell": 0.92}, "below_conduction_band_in_HSE06_eV": 1.75}], "parts_alone": {"Zn_Ga": {"stable_charges_in_HSE06": [0, -1], "charge_transition_levels": [{"transition": "(0/-1)", "above_valence_band_eV": {"HSE06": 0.34, "r2SCAN": 0.2, "r2SCAN_in_the_large_cell": 0.19}, "below_conduction_band_in_HSE06_eV": 2.86}]}, "F_i": {"stable_charges_in_HSE06": [1, -1], "charge_transition_levels": [{"transition": "(+1/-1)", "above_valence_band_eV": {"HSE06": 0.73, "r2SCAN": 0.1, "r2SCAN_in_the_large_cell": 0.1}, "below_conduction_band_in_HSE06_eV": 2.47}], "levels_of_metastable_charges_between": [{"transition": "(+1/0)", "above_valence_band_eV": {"HSE06": 0.78, "r2SCAN": 0.05, "r2SCAN_in_the_large_cell": 0.05}, "below_conduction_band_in_HSE06_eV": 2.42}, {"transition": "(0/-1)", "above_valence_band_eV": {"HSE06": 0.67, "r2SCAN": 0.16, "r2SCAN_in_the_large_cell": 0.14}, "below_conduction_band_in_HSE06_eV": 2.52}]}}, "states": [{"method": "HSE06", "charge": 1, "stable_for_fermi_levels_eV": [0.0, 0.03], "net_spin_μB": 1, "structure": "One Zn lies 0.82 Å from a 4-fold site of Ga, with 3 N at 1.88 to 2.41 Å, 1 F at 1.96 Å and 2 Ga at 2.66 Å. One F lies between the sites, with 1 N at 1.47 Å and 1 Zn at 1.96 Å. Those two atoms are 1.96 Å apart. Its largest moments, in μB, are 0.74 on N.", "energy_eV": {"HSE06": -337.572}, "of_which_Kumagai_Oba_correction_eV": 0.196, "nearest_atoms": ["Zn 0.37 0.21 -0.88", "F -0.37 -0.21 0.88", "N 0.06 0.03 2.27", "N 1.84 -0.96 -0.89", "N 0.09 2.07 -0.89", "Ga -1.64 -0.95 2.65", "N -1.71 -0.99 -0.92", "N 0.13 0.07 -3.34", "Ga 0.09 2.00 -2.83", "Ga 1.79 -0.92 -2.83"], "next_state_found": {"method": "HSE06", "higher_by_eV": {"HSE06": 0.06}, "net_spin_μB": 1, "structure": "One Zn lies 0.71 Å from a 4-fold site of Ga, with 3 N at 1.87 to 2.30 Å, 1 F at 1.95 Å and 1 Ga at 2.71 Å. One F lies between the sites, with 1 N at 1.49 Å and 1 Zn at 1.95 Å. Those two atoms are 1.95 Å apart. Its largest moments, in μB, are 0.69 on N."}}, {"method": "HSE06", "charge": 0, "stable_for_fermi_levels_eV": [0.03, 1.31], "net_spin_μB": 0, "structure": "One Zn lies 0.70 Å from a 4-fold site of Ga, with 3 N at 1.94 to 1.99 Å, 1 F at 1.95 Å and 1 Ga at 2.72 Å. One F lies 0.96 Å from a 4-fold site of N, with 1 N at 1.47 Å and 1 Zn at 1.95 Å. Those two atoms are 1.95 Å apart.", "energy_eV": {"HSE06": -337.545}, "of_which_Kumagai_Oba_correction_eV": 0, "nearest_atoms": ["Zn -0.59 0.66 0.40", "F 0.59 -0.66 -0.40", "N 2.02 -0.90 -0.67", "N -0.08 2.29 -0.50", "N -0.08 0.34 2.26", "N -1.83 -0.62 -0.49", "Ga 1.66 -2.66 0.18", "Ga 1.65 -0.66 -2.62", "Ga -1.67 3.14 0.15"], "next_state_found": {"method": "HSE06", "higher_by_eV": {"HSE06": 0.03}, "net_spin_μB": 0, "structure": "One F lies 0.99 Å from a 4-fold site of N, with 1 N at 1.46 Å and 1 Zn at 1.95 Å. One Zn lies 0.75 Å from a 4-fold site of Ga, with 4 N at 1.94 to 2.49 Å, 1 F at 1.95 Å and 1 Ga at 2.69 Å. Those two atoms are 1.95 Å apart."}}, {"method": "HSE06", "charge": -1, "stable_for_fermi_levels_eV": [1.31, 1.45], "net_spin_μB": 1, "structure": "One Zn lies 0.42 Å from a 4-fold site of Ga, with 3 N at 1.95 to 2.02 Å and 1 F at 1.96 Å. One F lies between the sites, with 1 Zn at 1.96 Å, 6 N at 2.19 to 2.73 Å and 5 Ga at 2.20 to 2.79 Å. Those two atoms are 1.96 Å apart. Its largest moments, in μB, are 0.80 on N.", "energy_eV": {"HSE06": -336.238}, "of_which_Kumagai_Oba_correction_eV": 0.133, "nearest_atoms": ["Zn 0.62 -0.36 -0.67", "F -0.62 0.36 0.67", "N 2.30 -1.32 -0.92", "N -1.07 -1.40 -1.03", "N 0.68 1.63 -1.03", "N 0.70 -0.40 2.24", "Ga -0.92 2.34 -0.23", "Ga -2.49 -0.37 -0.23", "N -2.64 -0.39 1.76", "N -0.98 2.48 1.76", "Ga -1.03 -1.28 2.40", "Ga 0.60 1.53 2.40"], "next_state_found": {"method": "HSE06", "higher_by_eV": {"HSE06": 0.12}, "net_spin_μB": 1, "structure": "One Zn lies 0.45 Å from a 4-fold site of Ga, with 1 F at 1.93 Å and 3 N at 1.94 to 2.04 Å. One F lies between the sites, with 1 Zn at 1.93 Å, 2 Ga at 1.93 to 2.15 Å and 5 N at 2.27 to 2.47 Å. Those two atoms are 1.93 Å apart. Its largest moments, in μB, are 0.84 on N."}}, {"method": "HSE06", "charge": -2, "stable_for_fermi_levels_eV": [1.45, 3.2], "net_spin_μB": 0, "structure": "One Zn lies on a 4-fold site of Ga, with 4 N at 2.04 to 2.06 Å and 1 F at 2.56 Å. One F lies between the sites, with 4 Ga at 1.96 to 2.55 Å and 6 N at 2.31 to 2.43 Å. Those two atoms are 2.56 Å apart.", "energy_eV": {"HSE06": -334.786}, "of_which_Kumagai_Oba_correction_eV": 0.6, "nearest_atoms": ["Zn -0.79 -0.46 0.90", "F 0.79 0.46 -0.90", "Ga 2.36 1.36 -1.67", "Ga 0.79 -1.36 -1.65", "Ga -0.79 1.37 -1.65", "N -2.46 -1.42 0.24", "N -0.81 -0.47 2.94", "N -0.89 1.51 0.31", "N 0.87 -1.53 0.31", "N 2.48 1.43 0.35", "N 0.79 2.37 -2.39", "N -0.87 -0.50 -2.38", "N 2.45 -0.50 -2.39", "Ga 0.77 2.27 0.89", "Ga 2.36 -0.47 0.89"], "next_state_found": {"method": "HSE06", "higher_by_eV": {"HSE06": 0.15}, "net_spin_μB": 0, "structure": "One Zn lies on a 4-fold site of Ga, with 4 N at 2.01 to 2.13 Å and 1 F at 2.04 Å. One F lies between the sites, with 2 Ga at 1.96 Å, 1 Zn at 2.04 Å and 6 N at 2.31 to 2.47 Å. Those two atoms are 2.04 Å apart."}}], "search": {"charges_tried": [-4, -3, -2, -1, 0, 1, 2], "r2SCAN_relaxations_in_the_small_cell": 370, "r2SCAN_relaxations_in_the_main_cell": 41, "HSE06_relaxations": 33}, "host_crystal": {"lattice": "relaxed in r²SCAN", "primitive_cell_Å": ["3.1830 0.0000 0.0000", "-1.5915 2.7566 0.0000", "0.0000 0.0000 5.1833"], "atoms_Å": ["Ga 0.0000 1.8377 0.0001", "Ga 1.5915 0.9189 2.5917", "N 0.0000 1.8377 1.9530", "N 1.5915 0.9189 4.5447"], "static_permittivity_in_r2SCAN_xx_yy_zz": [9.6, 9.6, 10.6], "supercells": {"small": {"atoms": 72, "nearest_image_Å": 9.9}, "main": {"atoms": 156, "nearest_image_Å": 12.6, "matrix": [[3, -1, 1], [-2, -3, 2], [1, -2, -2]], "k_point": [0.23, 0.27, 0.25]}, "large": {"atoms": 312, "nearest_image_Å": 16.4}}}, "notes_on_the_results": {"notes_with_values_in_HSE06_unless_they_name_another_method": ["Zn_Ga–F_i(+1) is metastable: in r²SCAN the same atoms are 1.61 eV lower as another defect, which isn't counted and wasn't itself searched. There: One N lies between the sites, with 1 N at 1.40 Å, 1 Zn at 1.86 Å and 1 Ga at 2.06 Å. One Zn lies 0.56 Å from a 4-fold site of Ga, with 3 N at 1.86 to 1.89 Å. One F lies 0.54 Å from a 4-fold site of N, with 3 Ga at 1.96 to 2.41 Å, 1 N at 2.41 Å and 1 Zn at 2.55 Å. Its largest moments, in μB, are 0.68 on N and 0.17 on N.", "In r²SCAN, at some Fermi levels, the atoms of Zn_Ga–F_i are lower as another defect of charge +2, which isn't counted. There: One Zn lies 0.31 Å from a 4-fold site of Ga, with 4 N at 1.89 to 2.42 Å and 1 F at 2.28 Å. One F lies on a 4-fold site of N, with 3 Ga at 2.06 to 2.19 Å and 1 Zn at 2.28 Å. One N lies 0.77 Å from a 4-fold site of N, with 1 N at 1.27 Å, 1 Ga at 1.93 Å and 1 Zn at 1.96 Å. Of the host's other atoms, these have drawn apart: N–Ga from 1.95 to 2.71 Å.", "In r²SCAN, at some Fermi levels, the atoms of F_i are lower as another defect of charge +2, which isn't counted. There: One N lies between the sites, with 1 N at 1.38 Å and 2 Ga at 1.82 to 2.11 Å. One F lies 0.53 Å from a 4-fold site of N, with 4 Ga at 2.00 to 2.55 Å and 1 N at 2.40 Å. Those two atoms are 2.40 Å apart. Of the host's other atoms, these have drawn apart: N–Ga from 1.95 to 2.65 Å. Its largest moments, in μB, are 0.63 on N and 0.22 on N."]}, "run_times": ["search of many r²SCAN relaxations, four at a time, in the small cell, 11 runs (72 to 73 atoms): 537 to 1,384 s each on 16 vCPUs (AMD EPYC).", "r²SCAN relaxation, in the main cell, 42 runs: 49 to 477 s each on 8 vCPUs (AMD EPYC, Intel Xeon).", "HSE06 band edges, in the primitive cell (4 atoms): 11 s on 32 vCPUs (AMD EPYC).", "r²SCAN band edges, in the primitive cell, 2 runs (4 atoms): 6 to 9 s each on 32 vCPUs (AMD EPYC).", "HSE06 relaxation, in the main cell, 34 runs: 6 to 26 s each on one H100.", "r²SCAN relaxation, in the large cell: 58 s on 32 vCPUs (AMD EPYC).", "r²SCAN relaxation, in the large cell, 4 runs: 6 to 10 s each on one H100."]}